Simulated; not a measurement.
{"formula": "C22H8F8", "space_group": "P-1", "property": "point defect", "of": {"defect": "Cl on F's site", "site": ["F", "2i", 0.4935, 0.9927, 0.3501]}, "method": {"name": "HSE06 supercell at one k-point, with the atoms held where r²SCAN+rVV10 left them after a search in PBEsol, and corrected for its size", "program": "VASP 6.6.1, with our DFT code for the band gap and the permittivities, and pydefect 0.10.1 for the correction"}, "notes": ["Charges from +2 to −2 were calculated, in a supercell of 114 atoms whose images lie 9.6 Å apart. There, at one mean-value k-point, away from Γ, VASP relaxed 16 defect structures with PBEsol, and then, with r²SCAN+rVV10, the best at each charge that the defect held. A relaxation stops, often at its first step in the second functional, once it is predicted to gain under 4 meV more in the first or 8 meV in the second, and that gain is counted. One that runs out of steps may have up to 50 meV left. The size correction (after Kumagai and Oba) uses a static permittivity of 2.3 to 3.8 by axis. Of three sites it is on the one that is lowest at a charge of 0, by 0.16 and 0.17 eV in PBEsol. Its other charges were started only there, and on another site its levels may differ. Of the four sites that F has, only three were calculated.", "VASP then ran HSE06 on one of the defect's structures and on the perfect cell, with the atoms held. Those are the states that were stable in r²SCAN or might become so, and the hybrid hasn't tested any other charge. The valence-band top is the perfect cell's highest level, moved by r²SCAN's step from its k-point to the true top, and the gap of 3.4 eV is HSE06's by our DFT code.", "An electron that might trap itself beside it wasn't sought. Only the nearest neighbours are listed, so longer bonds may be left out.", "The remaining notes are on the crystal's structure and ground state.", "In a crystal of molecules, the gap in r²SCAN+rVV10 was typically 35 to 45% narrower than by G₀W₀ in our tests."], "caution": "Some of these results are doubtful; see the notes after them.", "structure": {"cell": {"a": 6.261, "b": 7.009, "c": 9.538, "alpha": 75.57, "beta": 72.26, "gamma": 86.93}, "sites": [["C", "2i", 0.03, 0.365, 0.2498], ["C", "2i", 0.0318, 0.4403, 0.1023], ["C", "2i", 0.0675, 0.8798, 0.1781], ["C", "2i", 0.0941, 0.9537, 0.022], ["C", "2i", 0.1316, 0.1075, 0.714], ["C", "2i", 0.1643, 0.4886, 0.937], ["C", "2i", 0.1804, 0.6365, 0.6391], ["C", "2i", 0.2952, 0.9411, 0.907], ["C", "2i", 0.3153, 0.0182, 0.7566], ["C", "2i", 0.3719, 0.5681, 0.678], ["C", "2i", 0.3688, 0.4917, 0.8305], ["H", "2i", 0.177, 0.3075, 0.2821], ["H", "2i", 0.1927, 0.695, 0.5204], ["H", "2i", 0.5201, 0.4409, 0.8586], ["H", "2i", 0.5299, 0.5762, 0.5888], ["F", "2i", 0.1514, 0.1753, 0.5672], ["F", "2i", 0.238, 0.7967, 0.226], ["F", "2i", 0.4729, 0.8512, 0.9413], ["F", "2i", 0.4935, 0.9927, 0.3501]], "relaxed_in": "r²SCAN+rVV10", "starting_structure": "a measured one from the Crystallography Open Database"}, "values": {"host_band_gap_eV": 3.43, "stable_charges": [0], "transition_levels": []}, "ground_state": {"method": "r²SCAN+rVV10", "program": "our DFT code", "energy_above_hull_meV_per_atom": 388, "magnetic_order": "none"}, "notes_on_the_results": {"notes": ["The defect is neutral at every Fermi level, with no level found in the gap. No positive state was found to be stable in the gap. No negative state was found to be stable in the gap.", "Counting from the valence-band top, the study from r²SCAN+rVV10's energies, in the same gap, has no level in the gap.", "At a charge of 0, it has 1 C at 1.68 Å, where F had 1 C at 1.33 Å, and lies 0.3 Å off the site.", "HSE06 often makes so wide a gap too narrow, by a few tenths of an eV or, in the widest, by over 2 eV, so levels may lie further from one edge or both than is given, and one just inside the true gap may be missed.", "The remaining notes are on the crystal's structure and ground state.", "Its volume ends 6% smaller than in the measured structure from which it began. The calculation leaves out thermal and zero-point expansion."], "on_the_method": {"known_error": "This sort of defect wasn't checked systematically, but donors' levels deeper than 0.1 eV were 0.3 eV from measured ones on average, and anion vacancies' 0.5 eV."}}, "run_times": {"this_property": ["Our DFT code, r²SCAN single point, 2 runs (38 atoms): 5 s (30 k-points) and 18 s (120 k-points) on 16 vCPUs (AMD EPYC).", "Our DFT code, r²SCAN single point with band energies, 3 runs (38 atoms): from 11 s (48 k-points, bands at 4 k-points) to 20 s (30 k-points, bands at 106 k-points) on 16 vCPUs, summing to 44 s.", "Our DFT code, HSE06 single point with band energies (38 atoms, 30 k-points, bands at 3 k-points): 4.3 min on 16 vCPUs (Intel Xeon).", "Our DFT code, r²SCAN DFPT Γ-point phonons, permittivity and Born charges with their ground state (38 atoms, 48 k-points, further k-points of its own for the field's response): 2.9 min on 16 vCPUs (Intel Xeon).", "pydefect, finite-size charge corrections, 11 runs: 2 to 4 s each on 4 vCPUs (AMD EPYC), summing to 33 s.", "Its runs, timed or not, include those on the perfect crystal, and the semilocal search for the defect's structures."]}}